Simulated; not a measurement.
{"formula": "SrCa5O6", "space_group": "C2/m", "property": "large polarons", "method": {"name": "r²SCAN, by Fröhlich's model and Feynman's solution of it, from the band masses, the Born charges and the vibrations at Γ", "program": "dft", "known_error": "In our tests on six simple semiconductors and halides, the electrons' coupling lay within 20% of the value that follows from measurements in five (listed by Devreese, arXiv:cond-mat/0004497) and was half of it in CuCl (whose measured phonon we took from memory), and holes, edges of d or f bands and compounds of Pb, Bi or Po weren't tested."}, "notes": ["Masses are in electron masses, at the polar phonons' energy from each band edge, and α is the Fröhlich coupling. The model leaves out short-range forces, which can trap a carrier whatever its α.", "Here k is in the reciprocal vectors of the cell that is given.", "The remaining notes are on the crystal's structure and ground state.", "The gap in r²SCAN is typically 20 to 30% too narrow, by our tests."], "structure": {"cell": {"a": 5.954, "b": 10.314, "c": 5.949, "beta": 109.48}, "sites": [["Sr", "2a", 0, 0, 0], ["Ca", "2d", 0, 0.5, 0.5], ["Ca", "4g", 0, 0.3334, 0], ["Ca", "4h", 0, 0.1683, 0.5], ["O", "4i", 0.2582, 0, 0.7435], ["O", "8j", 0.2433, 0.3281, 0.7462]], "relaxed_in": "r²SCAN", "starting_structure": "a calculated one from the Alexandria database"}, "values": {"electron_frohlich_coupling": null, "electron_polaron_binding_meV": null, "electron_polaron_mass_m_e": null, "hole_frohlich_coupling": 3.76, "hole_polaron_binding_meV": 264, "hole_polaron_mass_m_e": 3.7, "mean_longitudinal_polar_phonon_meV": 67}, "ground_state": {"method": "r²SCAN", "program": "dft", "energy_above_hull_meV_per_atom": 19, "magnetic_order": "none"}, "notes_on_the_results": {"notes": ["ε∞ is 3.53 and ε₀ is 15.4, and 1/ε∞ − 1/ε₀, as a mean over directions, is 0.219. The longitudinal polar modes that screen most lie at about 68 meV.", "Electrons, at the zone-boundary point k = (0, 1, 0): the conductivity mass is 0.56, and α uses ⟨√m⟩² = 0.60. Summed over the polar modes, α is 2.42, and with a mean phonon of 67 meV the length √(ħ/2mω) is 9.8 Å. The polaron is bound by 167 meV, and its mass is 0.95. By direction and band, the masses run from about 0.43 to 1.3 or more, so one mass stands for them only roughly. None of these numbers for the electrons counts as a value, since in r²SCAN another valley at the zone-boundary point k = (0.5, 0.5, −0.5), or a flat stretch of the band, lies within 0.05 eV of their edge, and the model leaves that out.", "Holes, at Γ: the conductivity mass is 1.6, and α uses ⟨√m⟩² = 1.4, over 3 bands. Summed over the polar modes, α is 3.76, and with a mean phonon of 67 meV the length √(ħ/2mω) is 6.3 Å. The polaron is bound by 264 meV, and its mass is 3.7. The bands' mixing, which is left out, would make the polaron heavier. By direction and band, the masses run from about 0.38 to 3.4 or more, so one mass stands for them only roughly."]}, "run_times": {"this_property": ["r²SCAN DFPT Γ-point phonons, permittivity and Born charges with their ground state (12 atoms, 60 k-points, further k-points of its own for the field's response): 26 s on 16 vCPUs (AMD EPYC).", "r²SCAN single point with band energies, 2 runs (12 atoms, 60 k-points, bands at 105 k-points): 6 s each on 16 vCPUs (AMD EPYC).", "r²SCAN single point with band energies, 2 runs (12 atoms, 60 k-points, bands at 7 k-points): 8 s each on 4 vCPUs (AMD EPYC).", "Together these used 11 vCPU-minutes."]}}